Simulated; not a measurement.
{"reaction": "[BMe2(vinyl)]2 → 2 BMe2(vinyl)", "what": "Splitting the dimer of dimethyl(vinyl)borane, in the gas", "ligands": {"Me": "methyl", "vinyl": "vinyl"}, "about": "Each species is calculated as one uncharged molecule in vacuum, in its lowest form found, whatever its form in a real solid, liquid or vapour. Molecules are chosen to fill series, and some have never been made.", "series": ["Splitting the dimer of MMe2(vinyl), in the gas", "Splitting the dimer of B(vinyl)Z2, in the gas", "Splitting the dimer of BMe2Z, in the gas"], "method": {"program": "The DFT code, in Gaussian basis sets, with all electrons and scalar relativity (X2C).", "structures": "Shapes, conformers and spins were searched with the learned potential OrbMol-v2. The lowest few of each spin were then relaxed in PBE0-D3(BJ), which also gave the harmonic vibrations. That used x2c-TZVPPall on C and H, and the energies' basis on other atoms.", "energies": "Single points on those structures, each with a search for lower electronic states, in x2c-TZVPPall (quadruple zeta from K on) with added diffuse functions, and with no counterpoise correction. Open shells are unrestricted, and so is a singlet where that lowers it. Each species has the spin that is lowest in ωB97M-V, which is the main method. ωB97M(2) is a double hybrid.", "CCSD(T)": "On restricted Hartree–Fock orbitals, in x2c-TZVPPall, plus MP2's change on going to x2c-QZVPPall with added diffuse functions. Hf to Hg instead have cc-pwCVTZ-PP and cc-pwCVQZ-PP, with core potentials. The valence is correlated, with any shells just under it, and the rest is frozen. It isn't extrapolated to a complete basis.", "thermal_terms": "An ideal gas at 1 bar, of rigid rotors with PBE0-D3(BJ)'s unscaled harmonic vibrations. The entropy of modes under about 100 cm⁻¹ is damped by Grimme's formula. Only one conformer counts, so entropies and free energies of floppy molecules are rough. All the methods share these terms, and the spin–orbit shift.", "charges_and_bond_orders": "Intrinsic charges and spin populations come from the DFT code's own form of intrinsic atomic orbitals, and bond orders are Wiberg–Mayer indices in similar orbitals.", "spin_orbit_coupling": "Only degenerate radicals' first-order lowering is counted, from their PBE0 orbitals, or for a free atom from the DFT code's built-in PBE atom."}, "check_against_measurements": "This reaction counts as unchecked, as the check had too few cases like it. On 20 measured enthalpies of splitting dimers (halides of Li, Na, K, Al, Ga, In, Sn and Fe, and Al2Me6), ωB97M-V is off by a mean of 5 kJ/mol (3.1%), and passes the marks that were set beforehand.", "check_of_the_search": "Of 139 random reactions that were searched again, with 2.5 times the effort and other random starts, 0 of 263 species and 2 of 32 saddles came out over 4 kJ/mol lower. The largest fall in a barrier was 41 kJ/mol (13%). The reaction enthalpies moved by a mean of 0.1 kJ/mol (0.04%). That leaves out 1 whose repeat hadn't ended.", "products_less_reactants": {"enthalpy_at_298_K_kJ_per_mol": {"ωB97M-V": 15.4, "PBE0-D3(BJ)": 13.8, "r²SCAN-D4": 14.5, "ωB97M(2)": 12.4, "CCSD(T)": 14.4}, "agreement": "The 5 values agree on its sign. They span 3 kJ/mol, or 19% of ωB97M-V's.", "its_parts_kJ_per_mol": {"ωB97M-V electronic energy": 20.7, "spin–orbit shift": 0.0, "PBE0-D3(BJ) zero-point energy": -3.1, "heating to 298 K": -2.2}, "PBE0-D3(BJ)_entropy_at_298_K_J_per_mol_K": 158, "ωB97M-V_Gibbs_energy_at_1_bar_kJ_per_mol": {"298 K": -32, "500 K": -66, "700 K": -101}, "D3(BJ)_dispersion's_part_of_PBE0's_value_kJ_per_mol": 21.0}, "ceilings_on_the_rate": {"method": "A rough ceiling, as no path was searched: the equilibrium constant, times the rate at which the two products would rejoin if every collision of hard spheres 5 Å across did so, and at most kT/h. A barrier to rejoining, a change of spin or the need to line up makes the real rate lower, perhaps by powers of ten. It's the forward rate alone, in the high-pressure limit, so a small molecule at a reactor's pressure can be far slower, and a surface far faster. The rates aren't checked against measurements, and an error of 10 kJ/mol changes one 8-fold at 300 °C. The methods share their entropies, whose error can be tenfold too, and isn't in the spread.", "200 °C": "In every method it's at the cap that kT/h sets, 10^13.0 per s, so the energies don't limit it.", "300 °C": "In every method it's at the cap that kT/h sets, 10^13.1 per s, so the energies don't limit it.", "400 °C": "In every method it's at the cap that kT/h sets, 10^13.1 per s, so the energies don't limit it."}, "species": [{"species": "[BMe2(vinyl)]2", "name": "dimethyl(vinyl)borane dimer", "formula": "C8H18B2", "spin": "singlet", "starts_relaxed": {"by the learned potential": 64, "by DFT, until clearly higher": 5}, "in_PBE0-D3(BJ)": {"bonds_to_the_centre": [{"ligand": "Me", "count": 4, "distances_Å": {"B–C": 1.569}, "bond_order": 1.03, "relaxed_force_constant_N_per_m": 366, "ligand's_intrinsic_charge_e": -0.13}, {"ligand": "vinyl", "count": 2, "distances_Å": {"B–C": 1.561}, "bond_order": 1.02, "relaxed_force_constant_N_per_m": 378, "ligand's_intrinsic_charge_e": -0.08}], "angles_degrees": {"C–B–C": [118, 120, 122]}, "distance_between_the_centres_Å": 3.616, "bond_order_between_the_centres": 0.0, "centre's_charge_e": {"intrinsic": 0.35, "Bader": 2.02}, "dipole_moment_D": 0.05, "highest_filled_level_eV": -7.73, "orbital_gap_eV": 6.25, "zero_point_energy_kJ_per_mol": 629.9, "entropy_at_298_K_J_per_mol_K": 530, "strongest_harmonic_infrared_bands_[cm⁻¹,km/mol]": [[928, 129], [1016, 90], [1154, 121], [1318, 149], [1332, 192]], "atoms_Å": "B 0.000 0.000 0.000; C 0.353 1.472 0.414; H 0.751 1.436 1.438; H -0.496 2.157 0.428; H 1.151 1.903 -0.196; C -1.472 -0.520 0.148; H -1.675 -1.507 -0.268; H -2.182 0.191 -0.283; H -1.715 -0.556 1.219; C 1.055 -2.275 -0.519; C 1.171 -0.950 -0.406; H 0.103 -2.773 -0.365; H 1.895 -2.917 -0.762; H 2.162 -0.527 -0.569; B 0.336 -0.906 -3.484; C 1.724 -1.451 -3.974; H 1.853 -1.126 -5.016; H 1.816 -2.538 -3.966; H 2.564 -1.017 -3.426; C -0.923 -1.841 -3.514; H -1.826 -1.441 -3.053; H -0.700 -2.809 -3.058; H -1.158 -2.063 -4.563; C -0.925 1.257 -2.952; C 0.229 0.608 -3.120; H -1.878 0.742 -3.022; H -0.973 2.322 -2.743; H 1.142 1.198 -3.036"}}, {"species": "BMe2(vinyl)", "name": "dimethyl(vinyl)borane", "formula": "C4H9B", "spin": "singlet", "starts_relaxed": {"by the learned potential": 32, "by DFT, until clearly higher": 1}, "in_PBE0-D3(BJ)": {"bonds_to_the_centre": [{"ligand": "Me", "count": 2, "distances_Å": {"B–C": 1.568}, "bond_order": 1.03, "relaxed_force_constant_N_per_m": 366, "ligand's_intrinsic_charge_e": -0.13}, {"ligand": "vinyl", "count": 1, "distances_Å": {"B–C": 1.558}, "bond_order": 1.03, "relaxed_force_constant_N_per_m": 389, "ligand's_intrinsic_charge_e": -0.09}], "angles_degrees": {"C–B–C": [118, 119, 122]}, "centre's_charge_e": {"intrinsic": 0.36, "Bader": 2.01}, "dipole_moment_D": 0.36, "highest_filled_level_eV": -8.06, "orbital_gap_eV": 6.68, "zero_point_energy_kJ_per_mol": 313.4, "entropy_at_298_K_J_per_mol_K": 344, "strongest_harmonic_infrared_bands_[cm⁻¹,km/mol]": [[1154, 83], [1209, 57], [1323, 54], [1334, 91], [1452, 56]], "atoms_Å": "B 0.000 0.000 0.000; C 1.441 -0.439 -0.436; H 2.228 0.012 0.174; H 1.601 -0.050 -1.452; H 1.597 -1.518 -0.483; C -1.171 -1.040 -0.055; H -0.987 -1.797 0.718; H -2.177 -0.650 0.098; H -1.152 -1.593 -1.000; C -1.395 1.984 0.813; C -0.214 1.474 0.458; H -1.514 3.015 1.132; H -2.298 1.383 0.801; H 0.644 2.144 0.499"}}], "notes_on_the_results": {"remarks": ["The lowest dimer found is a loose pair, with no bonded bridge."]}, "run_times": ["search over shapes, conformers and spins, with the learned potential OrbMol-v2, 2 runs (14 to 28 atoms): 47 to 285 s each on 4 vCPUs (AMD EPYC).", "PBE0-D3(BJ) relaxations and vibrations, in the DFT code (28 atoms): 167 s on 16 vCPUs (AMD EPYC).", "single points in four functionals, with PBE0's charges and bond orders, in the DFT code (28 atoms): 104 s on 16 vCPUs (AMD EPYC).", "PBE0-D3(BJ) relaxations and vibrations, in the DFT code (14 atoms): 60 s on 4 vCPUs (AMD EPYC).", "single points in four functionals, with PBE0's charges and bond orders, in the DFT code (14 atoms): 65 s on 4 vCPUs (AMD EPYC).", "CCSD(T) in a triple-zeta basis, and MP2 in a quadruple-zeta one, in the DFT code (28 atoms): 30 s on one H200.", "CCSD(T) in a triple-zeta basis, and MP2 in a quadruple-zeta one, in the DFT code (14 atoms): 41 s on 16 vCPUs (AMD EPYC)."]}